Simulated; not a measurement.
{"property": "capture of carriers at a defect's level", "host": "rutile TiO₂", "formula": "TiO2", "space_group": "P4_2/mnm", "defect": "Ga on a site of Ti", "symbol": "Ga_Ti", "level": "(0/-1)", "series": ["Capture at the levels of Ga_Ti in rutile TiO₂", "Capture at the (0/-1) level of Ga_Ti in rutile TiO₂, alone and with a neighbouring defect", "Capture at the (0/-1) level of defects on a site of Ti in rutile TiO₂", "Capture at the (0/-1) level of Ga on a cation's site, in several hosts"], "method": "Every value is calculated by DFT, and not measured, in our plane-wave PAW DFT code. Each is under its method's name: the screened hybrid HSE06; DD-r²SCAN, which is r²SCAN with a share of 1/ε∞ = 0.143 of unscreened exact exchange; the middle-range hybrid HISS; or plain r²SCAN, whose gap is too narrow. The cell has 144 sites, on r²SCAN's lattice, with one mean-value k-point and smooth cutoffs centred on 510 eV (HSE06 and HISS) and 540 eV (DD-r²SCAN and r²SCAN). Each charge's start came from a search of many sites, shapes and spins in r²SCAN and HSE06, on an earlier build. HSE06 relaxed those starts. To find two states that a downhill path joins, one charge's structure is then given the other charge and relaxed. Each method relaxed both states at those spins, and followed each along the line through the minima, with closed shells kept unpolarised. Lower electronic states were searched for at both minima's structures, and not at the other points. The points take a looser SCF tolerance than the default, which moved a test's energy by under 0.2 meV. Where the carrier leaves its orbital on the defect, the difference of the two curves is extended as a straight line. Levels have Kumagai and Oba's correction (Phys. Rev. B 89, 195205), and count from that method's own band edges. The ions beyond the cell are added, as a second vibration that a point charge displaces, to the relaxation energies, Huang–Rhys factors, light, barriers and cross-sections. Cross-sections follow Alkauskas, Yan and Van de Walle (Phys. Rev. B 90, 075202), on each method's anharmonic curves. All take HSE06's electron–phonon coupling with the bands within 26 meV of the edge, uncorrected for the cell's charge, and a point charge's Sommerfeld factor at HSE06's harmonic mean mass. That analysis is by our own code. There is no spin–orbit coupling, dispersion term, vibrational entropy or narrowing of the gap by vibrations.", "lab_check": {"result": "This kind missed most of the marks that were set before it was compared with measurements. Only its levels passed. The figures are HSE06's, mostly for Si, Ge and GaN, and no gate oxide or silicon nitride was checked.", "levels": "Passed in HSE06 and DD-r²SCAN, and missed in the other two. 55 of 57 were found, and missed by 0.13 eV on average (10% of the gap), and by up to 0.67. DD-r²SCAN's missed by 0.13, HISS's by 0.18 and r²SCAN's by 0.28. Differences within a host missed by 0.14 eV, which is 90% of their mean size, though those over 0.2 eV had the right sign in 93% of pairs. The only three in oxides (Ga₂O₃ and ZnO) were all about 0.4 eV too shallow (34 to 71% of their depth). HSE06's gaps of GaN and AlN are 8% too narrow, and the other hybrids' 5 to 16% too wide. Oxides' gaps may be further off.", "relaxation_energies": "Missed. 20 were too large by 0.17 eV on average (53% of the measured mean), as an offset and not a factor, and the other hybrids' were larger still. In GaN about 0.07 eV of that comes from how the measured ones are defined. Changes within a host were good to 28%, and those over 0.1 eV had the right sign in 96% of pairs. Ten phonon energies were 37% too low, largely as they leave out the ions beyond the cell.", "light": "Missed. All 16 energies were too low, by 0.45 eV on average (17%; DD-r²SCAN's missed by 12% and HISS's by 11%) and by up to 1.3 in ZnO, though changes over 0.2 eV within a host all had the right sign. Ten widths in GaN were within 11% on average, but their order was unreliable.", "cross_sections": "Missed badly. 30 of 44 got a value. The 16 that release under three times their relaxation energy were off by a median factor of 10, and by up to 10⁵. The other 14 were off by a median factor of about 6,000, and by up to 10¹⁰ or more, nearly all too low, as were all 7 at attractive centres.", "barriers": "Missed. The cross-sections' own had a value for only 11, which missed by 0.02 eV on average, or as much as their size. Of the 16 classical barriers on the curves, 8 were under 0.1 eV, and the rest were 0.12 to 2.3 eV. So a high barrier or a small cross-section here doesn't show that the real capture is slow."}, "known_error": "A random sample, of 69 levels of 25 defects, was repeated in HSE06 in a cell about twice as large, at one k-point. In gaps over 2 eV the levels moved by 0.3% of the gap on average, the relaxation energies by 1.5% of their mean and the barriers by 5% of theirs. In narrower gaps those were 1.3%, 7% and 27%, the last mostly in a few cases. Cross-sections typically moved under twofold, but at worst by over 10⁵ (in Ge). By the later, fuller set of those repeats, about one in nine distances between the minima, and one in seven Huang–Rhys factors, moved by 10% or more. Searching 26 crossings in all coordinates changed their barriers by about 20% of their mean, and lowered 5 by over 0.1 eV. In a small cell, VASP's HSE06 repeated 172 sums of the two relaxation energies to 0.3% of their mean in the wider gaps, and to 0.5% in the narrower. In one more it ended in another electronic state, and was 55% higher. A barrier that rests on an extended curve is rough. Searching 61 defects again, with three times the random moves, found a lower state at 7 of their 183 stable charges (4%).", "definitions": "Q is the mass-weighted distance along the straight line from the higher charge's minimum (x = 0) to the lower's (x = 1). A charge's relaxation energy is its energy at the other's structure above its own minimum. Its phonon energy is from the cell's curvature along Q about that minimum, and its Huang–Rhys factor counts the phonons in its relaxation. A barrier on the curves is the least classical energy at which the two states meet, with the carrier at its band's edge. Tunnelling or a crossing off the line can make a real activation energy far lower, and a repulsive centre's field adds to it. Marcus's is (released − λ)²/4λ, for the mean relaxation energy λ, where the two are within twofold. A capture is inverted if it releases more than the final charge's relaxation energy. Light's energies are vertical ones, between the level and that band's edge. They're given where they lie in the gap and both charges keep the carrier on the defect, and don't show that it glows. A width is at half height, for a Gaussian. It takes one vibration along the line for all those in the cell, and so is narrower than they would give wherever soft and stiff ones both take part. A cross-section is for direct capture by many phonons alone, into one final structure, and is the coefficient over √(3kT/m), with the density-of-states mass. It leaves out capture through excited or hydrogen-like states, other vibrations, Auger capture and light, so a real one can be far larger. The carrier is taken to be in its band, though many oxides trap holes by themselves. A host's atom between the sites, with an empty site beside it, has sometimes just swung aside by about 1 Å, with its bonds whole. A small v is a vacancy.", "notes_with_values_in_HSE06_unless_they_name_another_method": ["This host has a very soft polar vibration, so its values depend more than most on the cell and the lattice.", "In this host HSE06 traps a hole with no defect, about 0.23 eV from its band's edge, and an electron about 0.21 eV from its own. So a defect binds one only by as much as its level is deeper than that.", "Some of these results are doubtful; see the notes after them."], "band_gap_eV": {"HSE06": 3.42, "DD-r²SCAN": 3.47, "HISS": 4.16, "r²SCAN": 2.22}, "level_above_valence_band_eV": {"HSE06": 0.32, "DD-r²SCAN": 0.39, "HISS": 0.85}, "distance_between_the_minima_u½Å": {"HSE06": 3.84, "DD-r²SCAN": 3.54, "HISS": 3.23}, "longest_move_of_an_atom_Å": {"HSE06": 0.28, "DD-r²SCAN": 0.27, "HISS": 0.28}, "part_of_each_relaxation_energy_from_ions_beyond_the_cell_eV": 0.26, "states": [{"charge": 0, "net_spin_μB": 1, "structure_in_HSE06": "One Ga lies on a 6-fold site of Ti, with 6 O at 1.93 to 2.04 Å.", "relaxation_is_a_rough_one_from_an_extended_curve_in": "HSE06, DD-r²SCAN and HISS", "relaxation_energy_eV": {"HSE06": 1.21, "DD-r²SCAN": 1.17, "HISS": 1.55}, "phonon_energy_meV": {"HSE06": 26, "DD-r²SCAN": 28, "HISS": 35}, "Huang_Rhys_factor": {"HSE06": 39.0, "DD-r²SCAN": 35.0, "HISS": 40.0}}, {"charge": -1, "net_spin_μB": 0, "structure_in_HSE06": "One Ga lies on a 6-fold site of Ti, with 6 O at 1.97 to 2.01 Å.", "relaxation_energy_eV": {"HSE06": 1.42, "DD-r²SCAN": 1.4, "HISS": 1.59}, "phonon_energy_meV": {"HSE06": 29, "DD-r²SCAN": 31, "HISS": 36}, "Huang_Rhys_factor": {"HSE06": 43.0, "DD-r²SCAN": 40.0, "HISS": 40.0}}], "electron_capture": {"reaction": "Ga_Ti(0) + e⁻ → Ga_Ti(-1)", "centre": "neutral", "energy_released_eV": {"HSE06": 3.1, "DD-r²SCAN": 3.09, "HISS": 3.3}, "Marcus's_barrier_eV": {"HSE06": 0.6, "DD-r²SCAN": 0.63, "HISS": 0.48}, "emitted_light_eV": {"HSE06": 1.68, "DD-r²SCAN": 1.69, "HISS": 1.71}, "its_width_at_0_K_eV": {"HSE06": 0.53, "DD-r²SCAN": 0.54, "HISS": 0.58}, "doubts_on_the_cross_section": "The coupling along the line is very weak, as it is where symmetry forbids it, so other vibrations, or a band just past the edge, may carry the capture.", "direct_multiphonon_cross_section_at_300_K_cm²": {"HSE06": "under 1e-24", "DD-r²SCAN": "under 1e-24", "HISS": "under 1e-24"}, "in_HSE06": {"coupling_eV_per_u½Å": 0.0006, "coupling_taken_at": "Ga_Ti(0)", "Sommerfeld_factor_at_300_K": 1.0}}, "hole_capture": {"reaction": "Ga_Ti(-1) + h⁺ → Ga_Ti(0)", "centre": "attractive", "energy_released_eV": {"HSE06": 0.32, "DD-r²SCAN": 0.39, "HISS": 0.85}, "barrier_rests_on_an_extended_curve_in": "HSE06, DD-r²SCAN and HISS", "barrier_on_the_curves_eV": {"HISS": 0.09}, "Marcus's_barrier_eV": {"HSE06": 0.19, "DD-r²SCAN": 0.16, "HISS": 0.08}, "absorbed_light_that_frees_the_carrier_eV": {"HSE06": 1.74, "DD-r²SCAN": 1.78, "HISS": 2.44}, "doubts_on_the_cross_section": "An attractive centre often captures much faster through its hydrogen-like states.", "direct_multiphonon_cross_section_at_300_K_cm²": {"HSE06": 2.1e-16, "DD-r²SCAN": 8e-16, "HISS": 6.1e-15}, "its_range_among_the_hybrids_in_decades": 1.5, "in_HSE06": {"coupling_eV_per_u½Å": 0.07, "coupling_taken_at": "Ga_Ti(0)", "Sommerfeld_factor_at_300_K": 1.3, "coefficient_at_300_K_cm³_per_s": 1.5e-09, "cross_section_cm²": {"150 K": 5.8e-18, "450 K": 9.4e-16}, "its_activation_energy_near_300_K_eV": 0.11}}, "agreement_between_methods": {"the_level_lies": {"in the gap's lower half": "HSE06, DD-r²SCAN and HISS"}, "the_lower_barrier_on_the_curves_is": {"the hole's": "HSE06, DD-r²SCAN and HISS"}, "the_electron's_capture_is": {"inverted": "HSE06, DD-r²SCAN and HISS"}, "the_hole's_capture_is": {"not inverted": "HSE06, DD-r²SCAN and HISS"}, "range_of_λ_among_the_hybrids_as_percent_of_its_mean": 21}, "atoms_in_HSE06": {"orbital_that_takes_the_carrier": "By Löwdin's projections at x = 0.5 and one k-point, which can make like atoms differ, it has 63% on O6 (mostly p), and 4% on the half of the atoms that is furthest from the defect.", "bonds_and_near_distances_that_change_most_Å_from_0_to_-1": ["Ti2–O6 2.139 → 1.878", "Ti2–O9 1.838 → 2.085", "Ti1–O6 2.143 → 1.957", "Ti3–O10 2.098 → 1.939", "Ti3–O7 1.901 → 2.031", "Ti1–O8 1.811 → 1.922"], "columns": "atom | place at x = 0, in Å from the defect's middle | move to x = 1, in Å | moments at x = 0 and 1, in μB | Bader charges likewise", "nearest_atoms": ["Ga1 | 0.00 0.00 0.00 | 0.04 -0.05 0.04 | 0.01 0.00 | 2.08 2.08", "O1 | -0.88 0.86 -1.49 | 0.01 -0.01 0.02 | 0.00 0.00 | -1.24 -1.24", "O2 | -0.86 0.86 1.54 | -0.01 -0.01 0.00 | 0.00 0.00 | -1.25 -1.24", "O3 | 0.94 -0.95 -1.47 | 0.01 -0.01 0.00 | 0.00 0.00 | -1.23 -1.24", "O4 | 1.46 1.35 0.05 | 0.00 0.02 -0.01 | 0.01 0.00 | -1.22 -1.22", "O5 | -1.35 -1.46 0.04 | -0.02 -0.01 -0.01 | 0.01 0.00 | -1.23 -1.22", "O6 | 0.96 -0.97 1.51 | -0.01 0.01 0.03 | 0.83 0.00 | -0.78 -1.24", "Ti1 | -0.08 0.03 3.09 | 0.09 -0.13 -0.07 | 0.00 0.00 | 2.44 2.46", "Ti2 | 2.49 -2.47 1.48 | -0.18 0.21 0.02 | 0.00 0.00 | 2.43 2.45", "O7 | 0.92 -0.94 4.47 | 0.01 -0.01 0.00 | 0.00 0.00 | -1.23 -1.23", "O8 | -0.87 0.86 4.50 | 0.02 -0.03 -0.03 | 0.00 0.00 | -1.21 -1.22", "Ti3 | 2.28 -2.27 4.42 | 0.11 -0.09 0.04 | 0.00 0.00 | 2.45 2.45", "O9 | 3.77 -3.78 1.51 | -0.02 0.02 0.00 | 0.00 0.00 | -1.22 -1.22", "O10 | 3.75 -3.77 4.46 | -0.01 0.01 0.01 | 0.00 0.00 | -1.22 -1.24"]}, "curves_in_HSE06": {"columns": "x | Q in u½Å | the cell's energy in eV above its own minimum, of Ga_Ti(0) | of Ga_Ti(-1). Brackets mark a point that the curve leaves out, as one charge's electrons are changing their state there or before it, and a dash one that wasn't obtained.", "points": ["-1.20 | -4.62 | 2.642 | 6.055", "-0.93 | -3.57 | 1.437 | 4.426", "-0.65 | -2.49 | 0.633 | 3.123", "-0.36 | -1.38 | 0.178 | 2.103", "0.00 | 0.00 | 0.000 | 1.161", "0.25 | 0.96 | 0.070 | 0.676", "0.50 | 1.92 | 0.252 | 0.316", "0.75 | 2.88 | (0.399) | 0.084", "1.00 | 3.84 | (0.350) | 0.000", "1.33 | 5.10 | (0.522) | 0.175", "1.60 | 6.12 | (0.976) | 0.636", "1.85 | 7.11 | (1.770) | 1.438", "2.10 | 8.06 | (2.965) | 2.642"]}, "host_crystal": {"primitive_cell_Å": ["0.0000 0.0000 2.9532", "4.5962 0.0000 0.0000", "0.0000 4.5962 0.0000"], "supercell_matrix": [[3, 0, 2], [-3, 2, 0], [-3, 0, 2]], "nearest_image_Å": 12.8, "means_over_directions_in_r²SCAN": {"optical_permittivity": 7.0, "static_permittivity": 562.0, "mean_longitudinal_optical_phonon_meV": 95}, "masses_of_one_band_and_valley_in_HSE06": {"electron": {"density_of_states": 0.89, "harmonic_mean": 0.84}, "hole": {"density_of_states": 2.6, "harmonic_mean": 2.6}}}, "notes_on_the_results": {"notes_with_values_in_HSE06_unless_they_name_another_method": ["In r²SCAN a carrier spread over the cell on relaxing, so there are no values.", "With no defect, this host traps two holes in HSE06 as an O–O bond, and this level is little deeper than that, if at all. "]}, "run_times": ["HSE06 relaxation and search for lower electronic states in our DFT code, 3 runs (144 atoms): 28 to 43 s each on one H100.", "HSE06 in our DFT code: both charges' relaxations, the points of both curves, and the searches for lower electronic states (144 atoms): 168 s on one H100.", "HSE06 relaxation of the perfect supercell, and band edges in the primitive cell, in our DFT code (144 atoms): 18 s on one H200.", "HSE06 electron–phonon couplings with the band edges in our DFT code (144 atoms): 86 s on one H100.", "DD-r²SCAN in our DFT code: both charges' relaxations, the points of both curves, and the searches for lower electronic states (144 atoms): 199 s on one H100.", "DD-r²SCAN relaxation of the perfect supercell, and band edges in the primitive cell, in our DFT code (144 atoms): 30 s on one H200.", "HISS in our DFT code: both charges' relaxations, the points of both curves, and the searches for lower electronic states (144 atoms): 242 s on one H100.", "HISS relaxation of the perfect supercell, and band edges in the primitive cell, in our DFT code (144 atoms): 29 s on one H100.", "r²SCAN in our DFT code: both charges' relaxations, the points of both curves, and the searches for lower electronic states (144 atoms): 660 s on 32 vCPUs (AMD EPYC 9755).", "r²SCAN relaxation of the perfect supercell, and band edges in the primitive cell, in our DFT code (144 atoms): 14 s on 32 vCPUs (AMD EPYC)."]}